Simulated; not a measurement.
{"formula": "La3Ni2PtZn3", "space_group": "P-62m", "property": "plasma frequency and Fermi velocity", "method": {"name": "r²SCAN", "program": "The DFT code and BoltzTraP2 26.3.1", "known_error": "In our tests on 28 metals, its plasma frequencies missed the measured ones by 13% in the median and were mostly too high, most of all in the magnets Fe and FeSn, at 1.7 and 2.6 times the measured."}, "notes": ["BoltzTraP2 interpolated the bands from 252 irreducible k-points. The sums over the Fermi surface are at 300 K, without spin–orbit coupling. The plasma frequency is Drude's, unscreened. All electrons are taken to have one mean free path λ, which isn't calculated. Correlations that make electrons heavier are left out."], "structure": {"cell": {"a": 7.319, "c": 3.963}, "sites": [["La", "3f", 0.4201, 0, 0], ["Ni", "2d", "1/3", "2/3", 0.5], ["Pt", "1a", 0, 0, 0], ["Zn", "3g", 0.7627, 0, 0.5]], "relaxed_in": "r²SCAN", "starting_structure": "a calculated one from the Open Quantum Materials Database"}, "values": {"plasma_frequency_eV": 3.62, "rms_fermi_velocity_1e5_m_per_s": 3.74, "resistivity_times_mean_free_path_1e-16_ohm_m2": 15.2, "lowest_plasma_frequency_eV": 3.26, "highest_plasma_frequency_eV": 4.26, "resistivity_times_mean_free_path_along_best_axis_1e-16_ohm_m2": 10.5, "resistivity_times_mean_free_path_along_worst_axis_1e-16_ohm_m2": 19.5}, "ground_state": {"method": "r²SCAN", "program": "dft", "energy_above_hull_meV_per_atom": 54, "magnetic_order": "none"}, "notes_on_the_results": {"notes": ["The plasma frequency is 3.26 eV in the ab plane and 4.26 along c, with a root mean square of 3.62. On their own k-mesh, these sums have 0.73 states per eV and atom at the Fermi level.", "The resistivity times λ is 19.5 × 10⁻¹⁶ Ω m² in the ab plane and 10.5 along c, with a harmonic mean of 15.2."]}, "run_times": {"this_property": ["r²SCAN single point with band energies, 2 runs (9 atoms, 270 k-points): 28 s (bands at 56 k-points) and 42 s (bands at 108 k-points) on 4 vCPUs (AMD EPYC).", "r²SCAN single point with band energies, 3 runs (9 atoms, 270 k-points): from 20 s (bands at 252 k-points) to 28 s (bands at 320 k-points) on 16 vCPUs (AMD EPYC), summing to 75 s.", "BoltzTraP2, band interpolation and Boltzmann transport, 3 runs (9 atoms, 7 bands): from 5 s (56 irreducible k-points) to 6 s (252 irreducible k-points) on 4 vCPUs (AMD EPYC), summing to 16 s.", "Together these used 26 vCPU-minutes."]}}